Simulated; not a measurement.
{"formula": "Y8PdGa2", "space_group": "C2/m", "property": "magnetic ground state among collinear orders", "method": {"name": "r²SCAN", "program": "dft", "known_error": "On metals with no moment on V to Ni or in an f shell in our tests, it told rightly whether a magnet has a net moment or is an antiferromagnet in 4 of 7, gave moments to 7 of 18 that have no magnetic order, and made weak magnets' moments several times too large. Its competing phases and elements may have used any of our builds. Put on one zero, their energies agreed within 0.13 meV per atom in nine of ten, but about one magnetic run in fifty ended in another state."}, "values": {"magnetic_order": "none", "kind_of_order_is_decided_in_this_method": true, "net_moment_μB_per_formula_unit": 0.0}, "structure": {"cell": {"a": 18.77, "b": 4.921, "c": 6.653, "beta": 102.94}, "sites": [["Y", "4i", 0.0901, 0, 0.4597], ["Y", "4i", 0.1567, 0, 0.9865], ["Y", "4i", 0.2896, 0, 0.67], ["Y", "4i", 0.4736, 0, 0.2167], ["Pd", "2a", 0, 0, 0], ["Ga", "4i", 0.3148, 0, 0.243]], "relaxed_in": "r²SCAN", "starting_structure": "a calculated one from the Alexandria database"}, "ground_state": {"method": "r²SCAN", "program": "dft", "energy_above_hull_meV_per_atom": 82}, "notes_on_the_results": {"notes": ["No lower state came from starting with parallel or opposed spins. The first, coarse run had moments, which died in the relaxation."]}}